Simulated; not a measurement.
{"formula": "KGdPdO3", "space_group": "C2/m", "property": "orbital make-up of the electronic states", "method": {"name": "r²SCAN, with Löwdin's projections of the states", "program": "our DFT code", "known_error": "In our tests on 61 crystals, our DFT code and VASP agreed within 0.05 eV on a centre and 1 point on a share nine times in ten, but another choice of orbitals often changes a share by 10 to 60% of itself, and typically moves a centre by 0.1 eV, or by 0.3 for an early metal's d and 0.7 for a metal's p."}, "notes": ["Our DFT code projects the states on free atoms' orbitals, made orthogonal by Löwdin's method, and our own script averages over energy, so counts and shares are approximate.", "A shell's centre is the mean energy of the middle 80% of its filled states, over all its element's atoms, and its marks are the means around their 10% and 90% points. Its count includes its share of the bonds, so a formally empty shell has one too.", "What a shell has below the lowest energy that is counted, as in the 2s bands of N, O and F, is left out, so its count can be short.", "r²SCAN puts Gd's filled 4f states about 3 eV too high, and its empty ones too low.", "Energies are from the valence-band top, and states are counted down to −12 eV, or −17 for K 3p. A shell may have gaps between its marks, so its centre is a mean and needn't be a level. Weight in a distant band can pull a mark far out, and the centre too.", "The shares of the highest filled and the lowest empty state are means over any states that are degenerate with them. Those within 0.3 eV can differ, since a flatter band nearby can outweigh that state.", "The rest of the states lies in shells that aren't named, such as most elements' outer s, or in no orbital, as between the atoms. Most metals' empty p shells aren't projected on, so their neighbours' counts and shares take in part of that weight.", "The d shell of Gd is wide enough to take in part of the neighbours' states, so its weight in the filled states can be too high.", "These states are calculated without spin–orbit coupling, which would split Gd 4f.", "The remaining notes are on the crystal's structure and ground state.", "r²SCAN can choose the wrong magnetic order, or give one to a crystal that really has none."], "structure": {"cell": {"a": 13.033, "b": 3.908, "c": 7.337, "beta": 104.48}, "sites": [["K", "4i", 0.1436, 0, 0.0635], ["Gd", "4i", 0.15, 0, 0.5768], ["Pd", "4i", 0.4929, 0, 0.7245], ["O", "4i", 0.0064, 0, 0.3115], ["O", "4i", 0.3293, 0, 0.6319], ["O", "4i", 0.3471, 0, 0.2268]], "relaxed_in": "r²SCAN", "starting_structure": "a measured one from the Crystallography Open Database"}, "values": {"filled_shells": {"K 3p": {"electrons_per_atom": 5.9, "centre_eV": -13.08, "lower_mark_eV": -13.2, "upper_mark_eV": -13.0}, "Gd 5d": {"electrons_per_atom": 1.2, "centre_eV": -3.29, "lower_mark_eV": -5.1, "upper_mark_eV": -1.1}, "Gd 4f": {"electrons_per_atom": 7.1, "centre_eV": -3.32, "lower_mark_eV": -3.7, "upper_mark_eV": -2.8}, "Pd 4d": {"electrons_per_atom": 8.5, "centre_eV": -2.46, "lower_mark_eV": -5.3, "upper_mark_eV": -0.4}, "O 2p": {"electrons_per_atom": 5.0, "centre_eV": -2.94, "lower_mark_eV": -5.3, "upper_mark_eV": -0.7}}, "shares_within_0.3_eV_of_the_valence_band_top_percent": {"Pd 4d": 50, "O 2p": 44, "Gd 5d": 2, "Gd 4f": 1, "the rest": 3}, "shares_within_0.3_eV_of_the_conduction_band_bottom_percent": {"Pd 4d": 55, "O 2p": 26, "Gd 5d": 2, "Gd 4f": 1, "the rest": 16}, "shares_of_the_highest_filled_state_percent": {"Pd 4d": 51, "O 2p": 46, "Gd 5d": 1, "Gd 4f": 1, "the rest": 2}, "shares_of_the_lowest_empty_state_percent": {"Pd 4d": 57, "O 2p": 21, "Gd 5d": 2, "Gd 4f": 1, "the rest": 19}}, "ground_state": {"method": "r²SCAN", "program": "our DFT code", "energy_above_hull_meV_per_atom": 6, "magnetic_order": "antiferromagnetic"}, "notes_on_the_results": {"notes": ["The highest energy at which K 3p holds most of the states is −12.89 eV, and the next band begins 5.80 eV above that.", "The remaining notes are on the crystal's structure and ground state.", "At its size, the gap in r²SCAN is typically 20 to 40% too narrow, by our tests, and can be under half the real one."]}, "run_times": {"this_property": ["Our DFT code, r²SCAN single point with density of states (12 atoms, 196 k-points, 1,800-point k-mesh for the density of states, spin-polarised): 2.8 min on 16 vCPUs (AMD EPYC)."]}}